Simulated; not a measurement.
{"material": "amorphous Zn₇₉Mg₂₁ oxide", "family": "amorphous oxide semiconductors", "design": {"base": "Zn", "second": "Mg", "second_percent": 21, "third": null, "third_percent": 0, "fourth": null, "fourth_percent": 0}, "nominal_atomic_percent": {"Mg": 10.5, "O": 50.0, "Zn": 39.5}, "method": "One cell of this glass, which learned potentials quenched from the melt and DFT then relaxed. One cell's values scatter about the glass's. Springs kept the hot anions from pairing. So fast a quench leaves more disorder than a real glass has, and the composition may really crystallise or unmix. VASP then calculated the cells in r²SCAN+rVV10 at one k-point, without spin. A cell counts as relaxed if no force is over 0.15 eV/Å. A learned potential proposes how the ions follow a strain or a field, and directions in which it slides are pinned. That can leave one cell's modulus a fifth too high. The moduli are Voigt's averages, an upper bound. Neighbours are counted within 1.32 times the cation's usual distance to its three nearest anions, and their means are over the cations. The mean bond length averages each kind of bond's median. The formation energy is from the elements' crystals and molecules, whose runs had their own cutoff and k-meshes, with no correction. The electrons' responses are plain r²SCAN's. ε∞ is from our DFT code, by perturbation theory on a 3×3×3 mesh, with the cells as VASP had relaxed them. The ions' part of κ is VASP's, with Born charges from a finite field at one k-point. The spectrum is VASP's, of independent electrons on a 3×3×3 mesh, with the empty bands raised by HSE06's shift. Tauc's line is fitted where α is 30,000 to 200,000 per cm, and no gap is given where it ends well below the cells' lowest transitions. The index is at 633 nm, from our DFT code's ε∞, with that spectrum's dispersion.", "check_against_measurements": {"summary": "Against measurements on dense films and bulk glasses of oxides and oxynitrides, this method's mean error, and its root-mean-square error in a change, were: density 1% low and 5% (45 cases); Young's modulus 18% low and 21% (29 cases); index 1% high and 3% (34 cases); dielectric constant κ 3% low and 37% (76 cases); Tauc gap 13% low and 23% (31 cases, and 1 with no value). Over amorphous materials of all sorts, they were 1% high and 2% for 50 bond lengths, and 1% high and 13% for 53 coordination numbers. No formation energy or thermal conductivity was compared. Those cases had ε∞ from VASP's finite field at one k-point, so the index and κ with our DFT code's ε∞ haven't been compared with measurements.", "properties": {"density": {"bar": "met", "least_change_taken_as_resolved": "12%"}, "Young's modulus": {"bar": "missed, with an error in a change of 21% (23% among films), against a bar of 11% and 64% for predicting no change", "least_change_taken_as_resolved": "26%"}, "refractive index": {"bar": "missed, with an error in a change of 4.1% among films, against a bar of 3.5% and 19% for predicting no change", "least_change_taken_as_resolved": "7%"}, "dielectric constant κ": {"bar": "missed, with an error in a change of 37% (45% among films), against a bar of 15% and 90% for predicting no change", "least_change_taken_as_resolved": "57%"}, "mean bond length": {"bar": "missed, with an error in a change of 2.7% among films, against a bar of 2% and 22% for predicting no change", "least_change_taken_as_resolved": "4%"}, "mean coordination number": {"bar": "missed, with an error in a change of 13% (15% among films), against a bar of 10% and 69% for predicting no change", "least_change_taken_as_resolved": "17%"}}}, "atoms_in_the_cell": {"Mg": 11, "O": 51, "Zn": 40}, "density_g_per_cm3": 5.007, "youngs_modulus_gpa": 91.679, "mean_coordination": 4.176, "mean_bond_length_angstrom": 1.978, "formation_energy_ev_per_atom": -1.812, "static_dielectric_constant": 11.73, "refractive_index": 2.038, "bulk_modulus_gpa": 101.054, "shear_modulus_gpa": 33.985, "electronic_dielectric_constant": 3.933, "hse06_gap_between_levels_at_gamma_ev": 2.737, "failures": [], "structure_from_the_learned_potential": {"cubic_cell_side_angstrom": 10.749, "positions_angstrom": {"Mg": [[2.347, 3.95, 7.013], [10.513, 4.63, 6.086], [6.725, 0.445, 4.535], [10.659, 6.691, 3.68], [2.896, 5.046, 1.682], [5.521, 9.912, 9.721], [4.946, 2.509, 6.58], [10.002, 10.107, 6.92], [3.121, 1.359, 8.949], [7.9, 1.205, 7.452], [10.721, 2.297, 8.486]], "O": [[0.574, 3.025, 6.797], [2.472, 6.264, 0.212], [5.265, 1.706, 4.842], [6.405, 10.566, 0.621], [3.811, 10.294, 8.802], [5.408, 7.855, 9.676], [2.015, 2.26, 4.046], [0.148, 0.185, 5.334], [9.939, 4.697, 4.204], [3.739, 0.513, 2.057], [7.86, 1.798, 3.497], [9.589, 0.78, 8.271], [8.069, 0.069, 5.875], [1.697, 5.549, 3.148], [10.532, 2.677, 2.107], [2.471, 3.127, 1.327], [4.305, 4.315, 6.92], [4.768, 5.567, 1.542], [10.397, 3.741, 9.819], [8.791, 8.568, 7.515], [6.883, 10.722, 8.602], [7.137, 6.973, 2.554], [5.298, 9.116, 6.62], [1.085, 7.861, 4.844], [6.073, 9.533, 3.781], [7.991, 2.001, 10.68], [4.601, 2.262, 9.844], [9.624, 9.652, 10.525], [1.019, 10.311, 2.484], [2.481, 4.119, 8.98], [6.488, 6.382, 7.24], [4.338, 6.842, 4.609], [3.161, 1.68, 6.974], [6.698, 4.566, 4.92], [0.851, 9.328, 7.814], [6.724, 2.723, 7.528], [5.781, 2.783, 1.929], [0.283, 6.818, 9.233], [3.179, 10.155, 4.978], [4.117, 8.384, 1.837], [8.217, 4.544, 1.707], [6.109, 4.606, 9.823], [8.767, 10.035, 2.85], [1.654, 9.108, 10.706], [10.253, 7.375, 1.811], [8.438, 6.61, 10.051], [9.054, 5.212, 7.238], [2.978, 7.347, 7.939], [1.328, 1.423, 9.659], [1.456, 5.618, 6.314], [8.84, 7.232, 4.669]], "Zn": [[5.202, 6.954, 2.805], [0.442, 10.454, 9.622], [8.556, 6.507, 1.231], [10.146, 9.425, 1.677], [4.594, 8.794, 4.799], [1.405, 1.593, 5.795], [9.369, 0.432, 4.225], [6.152, 3.1, 3.783], [2.436, 6.364, 4.749], [2.067, 6.004, 9.037], [4.859, 7.612, 7.761], [1.342, 9.688, 4.356], [3.751, 10.465, 6.841], [9.007, 3.314, 3.198], [4.173, 2.133, 1.018], [1.466, 3.277, 10.473], [3.635, 1.085, 3.956], [6.52, 2.583, 9.558], [2.459, 8.932, 8.964], [7.308, 4.437, 6.948], [9.717, 5.381, 9.1], [4.216, 7.141, 0.286], [8.411, 6.973, 6.531], [1.22, 7.614, 6.848], [7.114, 9.459, 7.101], [2.621, 9.652, 1.529], [4.403, 4.166, 9.038], [7.165, 1.313, 1.619], [1.378, 1.486, 2.25], [9.337, 3.246, 0.591], [7.918, 5.679, 3.885], [0.962, 3.805, 3.356], [9.519, 8.138, 9.275], [7.824, 8.542, 3.539], [6.306, 4.499, 1.08], [6.695, 6.397, 9.321], [5.333, 9.908, 2.015], [0.858, 7.321, 0.413], [8.244, 0.131, 10.008], [5.197, 5.619, 5.835]]}}, "structure_relaxed_by_dft": {"cubic_cell_side_angstrom": 10.704, "positions_angstrom": {"Mg": [[2.351, 3.88, 6.976], [10.473, 4.594, 6.066], [6.683, 0.454, 4.541], [10.621, 6.659, 3.651], [2.884, 5.036, 1.672], [5.497, 9.877, 9.672], [4.927, 2.485, 6.568], [9.963, 10.07, 6.889], [3.098, 1.368, 8.932], [7.88, 1.2, 7.412], [10.678, 2.296, 8.484]], "O": [[0.556, 2.985, 6.78], [2.448, 6.212, 0.18], [5.233, 1.71, 4.829], [6.398, 10.499, 0.607], [3.785, 10.262, 8.791], [5.385, 7.835, 9.63], [1.999, 2.254, 4.05], [0.123, 0.173, 5.301], [9.913, 4.693, 4.194], [3.716, 0.497, 2.049], [7.836, 1.802, 3.533], [9.556, 0.775, 8.255], [8.044, 0.056, 5.847], [1.694, 5.552, 3.129], [10.491, 2.657, 2.104], [2.467, 3.118, 1.365], [4.299, 4.291, 6.895], [4.752, 5.526, 1.517], [10.357, 3.75, 9.795], [8.77, 8.53, 7.464], [6.848, 10.686, 8.552], [7.09, 6.983, 2.507], [5.258, 9.114, 6.585], [1.047, 7.808, 4.862], [6.04, 9.513, 3.766], [7.977, 1.986, 10.663], [4.591, 2.251, 9.806], [9.58, 9.604, 10.476], [0.998, 10.258, 2.481], [2.473, 4.056, 8.938], [6.462, 6.377, 7.19], [4.315, 6.821, 4.588], [3.135, 1.689, 6.961], [6.677, 4.568, 4.887], [0.887, 9.347, 7.767], [6.697, 2.704, 7.497], [5.79, 2.736, 1.919], [0.295, 6.816, 9.111], [3.136, 10.116, 4.966], [4.079, 8.331, 1.832], [8.189, 4.542, 1.744], [6.107, 4.583, 9.772], [8.679, 10.063, 2.767], [1.63, 9.065, 10.666], [10.213, 7.342, 1.797], [8.416, 6.584, 9.999], [9.008, 5.189, 7.19], [2.973, 7.312, 7.892], [1.319, 1.429, 9.668], [1.461, 5.565, 6.316], [8.8, 7.226, 4.61]], "Zn": [[5.171, 6.908, 2.791], [0.437, 10.418, 9.58], [8.509, 6.501, 1.215], [10.093, 9.39, 1.661], [4.557, 8.767, 4.771], [1.391, 1.548, 5.782], [9.325, 0.442, 4.185], [6.133, 3.097, 3.763], [2.421, 6.338, 4.758], [2.063, 5.939, 8.952], [4.844, 7.581, 7.702], [1.312, 9.62, 4.344], [3.682, 10.411, 6.832], [8.991, 3.296, 3.228], [4.168, 2.118, 1.022], [1.463, 3.285, 10.467], [3.61, 1.086, 3.942], [6.505, 2.547, 9.532], [2.465, 8.872, 8.948], [7.256, 4.425, 6.928], [9.679, 5.368, 9.04], [4.193, 7.102, 0.264], [8.38, 6.945, 6.466], [1.186, 7.576, 6.859], [7.082, 9.406, 7.062], [2.601, 9.603, 1.53], [4.396, 4.151, 9.004], [7.194, 1.246, 1.652], [1.377, 1.466, 2.234], [9.299, 3.248, 0.608], [7.881, 5.668, 3.82], [0.981, 3.795, 3.339], [9.469, 8.113, 9.227], [7.785, 8.541, 3.504], [6.295, 4.457, 1.07], [6.673, 6.38, 9.271], [5.311, 9.847, 1.993], [0.846, 7.277, 0.385], [8.207, 0.127, 9.969], [5.168, 5.591, 5.792]]}}, "run_times": ["r²SCAN response to a field in our DFT code, 4 runs (98 to 102 atoms): 25 to 31 s each on one H100."]}